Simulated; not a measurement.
{"formula": "C3H4CdIN3S", "space_group": "P2_1/c", "property": "band gap", "method": {"name": "HSE06, without phonons or spin–orbit coupling, but for the values that name the coupling", "program": "dft", "known_error": "In our tests on crystals other than halides to which it gave 4 to 6 eV, HSE06 missed 14 measured band gaps by 0.4 eV on average, nearly always too narrow, and 28 edges of absorption by as much, either way."}, "notes": ["The change that spin–orbit coupling makes to the gap is from HSE06 made self-consistent with it."], "structure": {"cell": {"a": 6.955, "b": 9.993, "c": 12.83, "beta": 117.94}, "sites": [["Cd", "4e", 0.1635, 0.0649, 0.4029], ["C", "4e", 0.2451, 0.7489, 0.6524], ["C", "4e", 0.3758, 0.7044, 0.0323], ["C", "4e", 0.4601, 0.0954, 0.8365], ["N", "4e", 0.1391, 0.6462, 0.0912], ["N", "4e", 0.2202, 0.6166, 0.015], ["N", "4e", 0.3938, 0.7095, 0.6193], ["H", "4e", 0.2207, 0.701, 0.7205], ["H", "4e", 0.3007, 0.1246, 0.8251], ["H", "4e", 0.4497, 0.0652, 0.7526], ["H", "4e", 0.4764, 0.5125, 0.601], ["S", "4e", 0.4759, 0.2883, 0.0432], ["I", "4e", 0.0699, 0.0936, 0.1738]], "relaxed_in": "r²SCAN+rVV10", "starting_structure": "a measured one from the Crystallography Open Database"}, "values": {"band_gap_eV": 4.67, "gap_type": "direct", "valence_top_at": "Γ", "conduction_bottom_at": "Γ", "least_direct_gap_eV": 4.67, "band_gap_with_spin_orbit_eV": 4.61, "least_direct_gap_with_spin_orbit_eV": 4.61}, "ground_state": {"method": "r²SCAN+rVV10", "program": "dft", "energy_above_hull_meV_per_atom": 226, "band_gap_eV": 3.91, "band_gap_with_spin_orbit_eV": 3.86, "magnetic_order": "none"}, "run_times": {"this_property": ["HSE06 single point with band energies (52 atoms, 12 k-points, bands at 6 k-points): 41 s on 32 vCPUs (AMD EPYC).", "HSE06 single point (52 atoms, 6 k-points): 24 s on 16 vCPUs (AMD EPYC).", "HSE06+SOC single point (52 atoms, 6 k-points): 86 s on 32 vCPUs (AMD EPYC).", "Together these used 74 vCPU-minutes."]}}